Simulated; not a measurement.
{"formula": "ZnCo2Se4", "space_group": "Fd-3m", "property": "large polarons", "method": {"name": "r²SCAN, by Fröhlich's model and Feynman's solution of it, from the band masses, the Born charges and the vibrations at Γ", "program": "dft", "known_error": "In our tests on six simple semiconductors and halides, the electrons' coupling lay within 20% of the value that follows from measurements in five (listed by Devreese, arXiv:cond-mat/0004497) and was half of it in CuCl (whose measured phonon we took from memory), and holes, edges of d or f bands and compounds of Pb, Bi or Po weren't tested."}, "notes": ["Spin–orbit coupling is left out. Where an edge is made of the levels of Se, other than s levels, it can change that carrier's mass severalfold, and the other values change with the mass.", "Masses are in electron masses, at the polar phonons' energy from each band edge, and α is the Fröhlich coupling. The model leaves out short-range forces, which can trap a carrier whatever its α.", "Here k is in the reciprocal vectors of the cell that is given."], "caution": "Some of these results are doubtful; see the notes after them.", "values": {"electron_frohlich_coupling": 0.068, "electron_polaron_binding_meV": 1.4, "electron_polaron_mass_m_e": 0.62, "hole_frohlich_coupling": 0.13, "hole_polaron_binding_meV": 2.6, "hole_polaron_mass_m_e": 2.8, "mean_longitudinal_polar_phonon_meV": 20}, "structure": {"origin_choice": 2, "cell": {"a": 10.116}, "sites": [["Zn", "8a", 0.125, 0.125, 0.125], ["Co", "16d", 0.5, 0.5, 0.5], ["Se", "32e", 0.2644, 0.2644, 0.2644]], "relaxed_in": "r²SCAN", "starting_structure": "a calculated one from the Alexandria database"}, "ground_state": {"method": "r²SCAN", "program": "dft", "energy_above_hull_meV_per_atom": 24, "magnetic_order": "none"}, "notes_on_the_results": {"notes": ["ε∞ is 14.72 and ε₀ is 15.5, and 1/ε∞ − 1/ε₀, as a mean over directions, is 0.00336. The longitudinal polar modes that screen most lie between 15 and 36 meV.", "Electrons, at a point near k = (0.89, 0, 0): the conductivity mass is 0.61, and α uses ⟨√m⟩² = 0.58. Summed over the polar modes, α is 0.07, and with a mean phonon of 20 meV the length √(ħ/2mω) is 18.2 Å. The polaron is bound by 1.4 meV, and its mass is 0.62.", "Holes, at Γ: the conductivity mass is 2.8, and α uses ⟨√m⟩² = 2.1, over 3 bands. Summed over the polar modes, α is 0.13, and with a mean phonon of 20 meV the length √(ħ/2mω) is 9.5 Å. The polaron is bound by 2.6 meV, and its mass is 2.8. By direction and band, the masses run from about 0.21 to 5.0 or more, so one mass stands for them only roughly.", "Each band within 0.12 eV of an edge is calculated out to 0.4 Å⁻¹ from it, and interpolated smoothly between the calculated directions. The conductivity mass is from the carriers' mean squared speed in those bands, by Boltzmann's weights. Their kT is set to two fifths of the phonons' energy, so that a parabolic band's current would be carried at that energy.", "For the coupling and the range of masses, a band is taken as a parabola in each direction, which understates α and the polaron's mass where it flattens further out. Where it doesn't reach the phonons' energy, the parabola is fitted where it comes nearest to that, and is rough. In the coupling, a split-off band counts by its Boltzmann factor at 300 K, or is left out if it's over 0.04 eV away and flat in some direction. A polaron's mass is the conductivity mass times the factor that Feynman's whole solution gives for the ellipsoid that best fits its band.", "With so narrow a calculated gap, ε∞ and a light band's mass can be far off, and the polarons' values with them.", "The remaining notes are on the crystal's structure and ground state.", "In r²SCAN, a gap as narrow as this crystal's is often half the real one, or less."]}, "run_times": {"this_property": ["r²SCAN DFPT Γ-point phonons, permittivity and Born charges with their ground state (14 atoms, 5×5×5 k-mesh, further k-points of its own for the field's response): 80 s on 16 vCPUs (Intel Xeon).", "r²SCAN single point with band energies, 2 runs (14 atoms, 5×5×5 k-mesh): 27 s (bands at 50 k-points) and 33 s (bands at 49 k-points) on 4 vCPUs (Intel Xeon).", "Together these used 25 vCPU-minutes."]}}